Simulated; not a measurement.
{"conductor": "Rh (fcc)", "boundary": "Σ5 (210)[001] symmetric tilt boundary", "disorientation_deg": 36.9, "guest": "Cl", "series": ["The resistance that guests add to the Σ5 (210)[001] symmetric tilt boundary of Rh (fcc)", "The resistance that Cl adds to conductors' grain boundaries"], "method": "Landauer transmission at zero bias between two semi-infinite perfect crystals, from plane-wave PAW DFT in our DFT code, in r²SCAN, PBEsol and LAK (the meta-GGA of Lebeda, Aschebrock and Kümmel), all on one structure. The junction's potential comes from a slab of 59 atoms, with about 15 Å or more of each crystal, k-points that span 38 Å or more, a Gaussian smearing of 0.1 eV and no search for lower electronic states. The program then solved that slab again with Fermi–Dirac occupations at 300 K, on k-points that it chose for an error of 1% in the resistance (612 inequivalent ones in r²SCAN, where the table of runs counts the first run's). Each crystal's potential comes from a bulk run of its own. The plane waves fade out smoothly around 450 eV in r²SCAN, 390 eV in PBEsol and 570 eV in LAK. The conductance per area, G, is averaged over the electrons' energies at 300 K, with the atoms at rest, and is summed over 999 inequivalent k-points in r²SCAN, which the program refined. With G₁ and G₂ the perfect crystals' ballistic conductances, the specific resistance is 1/G − (1/G₁ + 1/G₂)/2, a formula that takes the arriving electrons' directions to be randomised. 1 fΩ m² is 10⁻¹⁵ Ω m². Those sizes and methods are of the cell with 6.19 guests per nm². The clean boundary has the same cutoffs, in its own repeat.", "structure_found_by": "The clean boundary is flat, ordered and at 0 K. 1,798 trials on interatomic potentials, ranked by the learned potential PET-MAD, proposed its forms. r²SCAN relaxed the best in a periodic bicrystal, whose boundaries are about 13 Å apart, and this is the lowest that ended soundly, or the simplest that ties with it. It was then set between two perfect crystals at r²SCAN's lattice, which were held at the offset of that bicrystal's grains, and r²SCAN relaxed the 20 Å between them again, in a slab with about 7 Å or more of each. At 1.24 guests per nm², a learned potential proposed the guest's sites, r²SCAN relaxed 10 of them, and the lowest sound one was taken. Each denser cell starts from that site in a smaller repeat, with no new search, so it needn't be the lowest form at its coverage, and whether it would form wasn't calculated. Every cell was relaxed as a bicrystal with guests at one of its two boundaries, whose grains could part and slide, and then between perfect crystals as the clean one was. The guests are an ordered array, and not a random one. The dilute guest had no moment over 0.1 μB, so no cell has spin.", "tests": "On 15 ordered grain boundaries in 11 conductors, 25 Å of each crystal in the slab changed the resistance by at most 0.5%. Relaxing a region about 10 Å thicker around each of those boundaries changed its resistance by at most 2%. As a second code, SIESTA with TBtrans repeated 200 of our smaller ordered boundaries in PBEsol, on the same structures and by the same formula. Of those, 95 had a guest, and 183 were drawn at random. It gave no result on 2 more. Our DFT code's whole resistance differed from SIESTA's by a median 1.3%, and by at most 20%. In seven null tests, in which the guest was the host's own atom in a shaken supercell, the resistance came within 1.5% of the clean boundary's, and our margin for a real change is twice that. Without the refined run, what the guests add in the main method moved by a median 0.2% of the clean boundary's resistance, and by at most 3%, in 51 cells of 19 cases. A null test at copper's coherent twin was then 3.6% off, so without that run the margin is 7% at a boundary that reflects under a tenth.", "lab_check": "We found no usable measurement of what a known amount of an impurity adds to a boundary's resistance. On elemental metals' clean boundaries this method missed its lab check, as in earlier studies, since real polycrystals resisted up to several times as much.", "the_dilute_site": {"about": "In r²SCAN, PBEsol and RPBE, on r²SCAN's structures, scaled to each method's lattice, at a fixed length and at 0 K. A negative energy favours the boundary over the guest's lowest site in the bulk. In 20 tests, twice the area moved such an energy by about 0.04 eV on average (3 to 6% of the mean size), and by 0.2 eV at most. The lab check above isn't of these energies.", "sort": "in place of Rh", "distance_from_the_boundary's_plane_A": 1.04, "segregation_energy_eV": {"r²SCAN": -1.57, "PBEsol": -1.59, "RPBE": -1.45}}, "by_coverage": [{"guests_per_nm2": 1.24, "guests'_spacing_along_their_rows_and_between_those_A": [8.5, 9.5], "doubts": ["Some of these results are doubtful; see the notes after them."], "results": {"r²SCAN": {"specific_resistance_fOhm_m2": 0.384, "conductance_per_fOhm_m2": 1.237, "perfect_crystal's_ballistic_conductance_per_fOhm_m2": 2.36, "percent_of_channels_reflected": 47.5, "program's_estimate_of_the_k_sum's_error_in_the_conductance_percent": 0.8}, "PBEsol": {"specific_resistance_fOhm_m2": 0.39, "conductance_per_fOhm_m2": 1.223, "perfect_crystal's_ballistic_conductance_per_fOhm_m2": 2.34, "percent_of_channels_reflected": 47.7, "program's_estimate_of_the_k_sum's_error_in_the_conductance_percent": 0.8}, "LAK": {"specific_resistance_fOhm_m2": 0.379, "conductance_per_fOhm_m2": 1.249, "perfect_crystal's_ballistic_conductance_per_fOhm_m2": 2.37, "percent_of_channels_reflected": 47.3, "program's_estimate_of_the_k_sum's_error_in_the_conductance_percent": 0.8}}, "clean_boundary's_specific_resistance_fOhm_m2": {"r²SCAN": 0.309, "PBEsol": 0.318, "LAK": 0.302}, "added_resistance_fOhm_m2": {"r²SCAN": 0.074, "PBEsol": 0.072, "LAK": 0.077}, "added_as_percent_of_the_clean": {"r²SCAN": 24, "PBEsol": 23, "LAK": 25}, "agreement": "All 3 methods with a value have it raise the resistance, by 23% to 25%.", "in_r²SCAN": {"guest's_neighbours_within_1.25_times_its_shortest_bonds_A": {"Rh": [2.26, 2.33, 2.4, 2.4, 2.65]}, "widening_over_the_clean_boundary_A": 0.01, "grains'_slide_from_the_start_A": 0.06, "largest_change_in_a_distance_under_3.5_A_from_the_start_A": 0.05, "guest's_Bader_charge_e": -0.41}, "notes_on_the_results": {"doubts": ["In r²SCAN and PBEsol and LAK this cell or the clean one lacks the second, refined self-consistent run, so their difference is less sure.", "In the transmission's longer slab r²SCAN leaves a force of 0.10 eV/Å on a relaxed atom."]}}, {"guests_per_nm2": 3.1, "guests'_spacing_along_their_rows_and_between_those_A": [4.7, 6.9], "doubts": ["Some of these results are doubtful; see the notes after them."], "results": {"r²SCAN": {"specific_resistance_fOhm_m2": 0.497, "conductance_per_fOhm_m2": 1.085, "perfect_crystal's_ballistic_conductance_per_fOhm_m2": 2.36, "percent_of_channels_reflected": 53.9, "program's_estimate_of_the_k_sum's_error_in_the_conductance_percent": 0.8}, "PBEsol": {"specific_resistance_fOhm_m2": 0.499, "conductance_per_fOhm_m2": 1.08, "perfect_crystal's_ballistic_conductance_per_fOhm_m2": 2.34, "percent_of_channels_reflected": 53.9, "program's_estimate_of_the_k_sum's_error_in_the_conductance_percent": 0.8}, "LAK": {"specific_resistance_fOhm_m2": 0.494, "conductance_per_fOhm_m2": 1.092, "perfect_crystal's_ballistic_conductance_per_fOhm_m2": 2.37, "percent_of_channels_reflected": 53.9, "program's_estimate_of_the_k_sum's_error_in_the_conductance_percent": 0.8}}, "clean_boundary's_specific_resistance_fOhm_m2": {"r²SCAN": 0.309, "PBEsol": 0.318, "LAK": 0.302}, "added_resistance_fOhm_m2": {"r²SCAN": 0.188, "PBEsol": 0.181, "LAK": 0.192}, "added_as_percent_of_the_clean": {"r²SCAN": 61, "PBEsol": 57, "LAK": 64}, "agreement": "All 3 methods with a value have it raise the resistance, by 57% to 64%.", "in_r²SCAN": {"guest's_neighbours_within_1.25_times_its_shortest_bonds_A": {"Rh": [2.28, 2.31, 2.36, 2.42, 2.66]}, "widening_over_the_clean_boundary_A": 0.05, "grains'_slide_from_the_start_A": 0.03, "largest_change_in_a_distance_under_3.5_A_from_the_start_A": 0.1, "guest's_Bader_charge_e": -0.41}, "notes_on_the_results": {"doubts": ["In the transmission's longer slab r²SCAN leaves a force of 0.11 eV/Å on a relaxed atom."]}}, {"guests_per_nm2": 6.19, "guests'_spacing_along_their_rows_and_between_those_A": [3.8, 4.3], "doubts": ["Some of these results are doubtful; see the notes after them."], "results": {"r²SCAN": {"specific_resistance_fOhm_m2": 1.89, "conductance_per_fOhm_m2": 0.4322, "perfect_crystal's_ballistic_conductance_per_fOhm_m2": 2.36, "percent_of_channels_reflected": 81.7, "program's_estimate_of_the_k_sum's_error_in_the_conductance_percent": 0.8}, "PBEsol": {"specific_resistance_fOhm_m2": 1.63, "conductance_per_fOhm_m2": 0.4858, "perfect_crystal's_ballistic_conductance_per_fOhm_m2": 2.34, "percent_of_channels_reflected": 79.3, "program's_estimate_of_the_k_sum's_error_in_the_conductance_percent": 0.8}, "LAK": {"specific_resistance_fOhm_m2": 2.19, "conductance_per_fOhm_m2": 0.3823, "perfect_crystal's_ballistic_conductance_per_fOhm_m2": 2.37, "percent_of_channels_reflected": 83.9, "program's_estimate_of_the_k_sum's_error_in_the_conductance_percent": 0.8}}, "clean_boundary's_specific_resistance_fOhm_m2": {"r²SCAN": 0.309, "PBEsol": 0.318, "LAK": 0.302}, "added_resistance_fOhm_m2": {"r²SCAN": 1.58, "PBEsol": 1.31, "LAK": 1.89}, "added_as_percent_of_the_clean": {"r²SCAN": 511, "PBEsol": 414, "LAK": 627}, "agreement": "All 3 methods with a value have it raise the resistance, by 414% to 627%.", "in_r²SCAN": {"guest's_neighbours_within_1.25_times_its_shortest_bonds_A": {"Rh": [2.31, 2.46, 2.46, 2.92]}, "widening_over_the_clean_boundary_A": 1.59, "grains'_slide_from_the_start_A": 0.32, "largest_change_in_a_distance_under_3.5_A_from_the_start_A": 1.91, "guest's_Bader_charge_e": -0.47}, "notes_on_the_results": {"doubts": ["From its start at the searched site the grains slid by 0.3 Å, and neighbours' distances changed by up to 1.9 Å. So the boundary has changed its form, and the added resistance includes that.", "The guests push the grains 1.6 Å further apart, so they may have parted them, and no method here has dispersion.", "In the transmission's longer slab r²SCAN leaves a force of 0.11 eV/Å on a relaxed atom."]}}], "the_boundary": {"about": "In r²SCAN, for the clean boundary in the periodic bicrystal. A bond joins atoms within 3.24 Å. An atom is disturbed if its neighbours lie, as a root mean square, over a tenth of the shortest bond from their places in either grain.", "lattice_constants_A": [3.801, 3.801, 3.801], "energy_J_m2": 1.457, "excess_volume_A3_per_A2": 0.38, "repeat's_area_A2": 16.1, "the_boundary's_plane_is": "no mirror or glide plane", "disturbed_atoms_per_nm2": 31.0, "net_bonds_missing_per_nm2": 18.6, "shortest_distances_A": {"bicrystal": {"Rh–Rh": 2.37}, "bulk": {"Rh–Rh": 2.69}}}, "structure_at_6.19_guests_per_nm2": {"guest's_place_among_the_atoms_between_counted_from_0": 10, "repeat_in_the_plane_A": [[3.8006, 0.0, 0.0], [-1.9003, 4.2492, 0.0]], "lower_crystal": {"fills_the_heights_below_A": 3.065, "vectors_A": [[-3.8006, 0.0, 0.0], [-1.9003, -4.2492, 0.0], [-1.9003, -1.6997, 0.8498]], "atoms_A": [["Rh", 0.947, 3.496, 6.89]]}, "atoms_between_A": [["Rh", 0.947, 1.798, 3.477], ["Rh", 2.848, 0.088, 4.359], ["Rh", -0.953, 2.642, 5.188], ["Rh", 0.948, 0.951, 6.018], ["Rh", 0.948, 3.497, 6.895], ["Rh", 2.848, 1.802, 7.733], ["Rh", 0.948, 0.106, 8.56], ["Rh", 0.949, 2.648, 9.475], ["Rh", 2.849, 0.95, 10.2], ["Rh", -0.951, 3.483, 11.075], ["Cl", 0.952, 3.575, 12.632], ["Rh", 0.964, 3.966, 14.906], ["Rh", 0.964, 1.389, 15.715], ["Rh", -0.936, 3.092, 16.473], ["Rh", 2.865, 0.563, 17.356], ["Rh", 0.965, 2.273, 18.213], ["Rh", -0.935, 3.969, 19.047], ["Rh", 2.866, 1.42, 19.924], ["Rh", 0.965, 3.113, 20.752], ["Rh", 0.966, 0.562, 21.601], ["Rh", -0.935, 2.268, 22.465], ["Rh", 0.966, 3.971, 23.299], ["Rh", 0.966, 1.425, 24.156]], "upper_crystal": {"fills_the_heights_above_A": 24.578, "vectors_A": [[3.8006, 0.0, 0.0], [1.9003, 4.2492, 0.0], [1.9003, 1.6997, 0.8498]], "atoms_A": [["Rh", 0.966, 0.571, 21.604]]}}, "run_times": ["r²SCAN relaxation between two leads, in our DFT code, 2 runs (39 atoms): 35 to 101 s each on 16 vCPUs (AMD EPYC).", "r²SCAN relaxation of a bicrystal and its third vector, in our DFT code, 2 runs (150 atoms): 17 to 20 s each on one H200.", "r²SCAN relaxation between two leads, in our DFT code, 2 runs (78 to 195 atoms): 13 to 31 s each on one H200.", "transmission in our DFT code, with no result as it passed its time limit, 3 runs: 7,204 s each on one H200.", "r²SCAN transmission in our DFT code, in which at least one calculation stopped for want of memory: 1,303 s on 32 vCPUs (AMD EPYC).", "r²SCAN transmission in our DFT code, 2 runs (118 to 295 atoms): 380 to 388 s each on one H200.", "PBEsol transmission in our DFT code, in which at least one calculation stopped for want of memory (295 atoms): 924 s on 32 vCPUs (AMD EPYC).", "PBEsol transmission in our DFT code, 2 runs (118 to 295 atoms): 332 to 369 s each on one H200.", "LAK transmission in our DFT code, in which at least one calculation stopped for want of memory: 317 s on 32 vCPUs (AMD EPYC).", "LAK transmission in our DFT code, 3 runs (59 to 295 atoms): 285 to 521 s each on one H200.", "r²SCAN transmission in our DFT code, 2 runs (59 atoms): 7,634 to 18,654 s each on 32 vCPUs (AMD EPYC, Intel Xeon).", "PBEsol transmission in our DFT code, 2 runs (59 atoms): 10,353 to 11,211 s each on 32 vCPUs (AMD EPYC, Intel Xeon).", "LAK transmission in our DFT code (59 atoms): 15,009 s on 32 vCPUs (AMD EPYC).", "r²SCAN relaxation of a bicrystal and its third vector, in our DFT code, 4 runs (30 to 60 atoms): 33 to 243 s each on 16 vCPUs (AMD EPYC)."]}